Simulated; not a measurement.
{"formula": "Ca3Ag8", "space_group": "Im-3m", "property": "plasma frequency and Fermi velocity", "method": {"name": "r²SCAN", "program": "The DFT code and BoltzTraP2 26.3.1", "known_error": "In our tests on 28 metals, its plasma frequencies missed the measured ones by 13% in the median and were mostly too high, most of all in the magnets Fe and FeSn, at 1.7 and 2.6 times the measured."}, "notes": ["BoltzTraP2 interpolated the bands from 752 irreducible k-points. The sums over the Fermi surface are at 300 K, without spin–orbit coupling. The plasma frequency is Drude's, unscreened. All electrons are taken to have one mean free path λ, which isn't calculated. Correlations that make electrons heavier are left out."], "structure": {"cell": {"a": 9.919}, "sites": [["Ca", "12e", 0.2825, 0, 0], ["Ag", "8c", 0.25, 0.25, 0.25], ["Ag", "24h", 0, 0.3393, 0.3393]], "relaxed_in": "r²SCAN", "starting_structure": "a calculated one from the Materials Project"}, "values": {"plasma_frequency_eV": 3.74, "rms_fermi_velocity_1e5_m_per_s": 5.6, "resistivity_times_mean_free_path_1e-16_ohm_m2": 20.9}, "ground_state": {"method": "r²SCAN", "program": "dft", "energy_above_hull_meV_per_atom": 38, "magnetic_order": "none"}, "notes_on_the_results": {"notes": ["On their own k-mesh, these sums have 0.38 states per eV and atom at the Fermi level."]}, "run_times": {"this_property": ["r²SCAN single point with band energies, 12 runs (22 atoms, 5×5×5 k-mesh): from 10 s (bands at 29 k-points) to 79 s (bands at 320 k-points) on 16 vCPUs (AMD EPYC), summing to 10 min.", "BoltzTraP2, band interpolation and Boltzmann transport, 6 runs (22 atoms, 8 bands): from 4 s (16 irreducible k-points) to 15 s (752 irreducible k-points) on 4 vCPUs (AMD EPYC), summing to 41 s.", "Together these used 2.8 vCPU-hours."]}}